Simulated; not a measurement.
{"material": "amorphous Ca₀.₈Si₀.₂O₁.₂ on GaN", "family": "amorphous insulators on GaN and silicon carbide", "design": {"channel": "GaN", "host": "Ca", "guest": "Si", "share": 0.2, "nitrogen": 0}, "what": "one cell of amorphous Ca₀.₈Si₀.₂O₁.₂", "formula": "Ca40O60Si10", "method": "Quenched from the melt with the learned potential PET-MAD, which also gave the vibrations, and relaxed with its cell in r²SCAN (our DFT code). The gap with vibrations is from one snapshot, so its difference from the gap at rest is noisy. A gap is at Γ. It passes over one filled level for every 20 anions, and up to as many empty ones that are spread over fewer than ten atoms. Our DFT code is version 0.2.0, and VASP is version 6.6.1, in our patched build r10. PET-MAD gives forces in two ways, as the gradient of its energy and by a quicker direct prediction, which needn't agree with it. This cell was quenched with the gradient, and the glasses in the method's own check against measurements with the direct forces. The optical permittivity is from r²SCAN in VASP.", "check_against_measurements": {"summary": "Barriers for holes were compared with 18 photoemission values from three groups, mostly of simple oxides on GaN. A change of insulator within one group's values was 0.63 eV off, against 1.03 eV for predicting no change, but among the metal oxides alone it was hardly better than predicting no change. Barriers for electrons failed the same check (1.6 eV off, no better than no change), and oxynitrides, the interface's own dipole and the other properties are unchecked.", "properties": {"barrier for holes": {"bar": "missed, with an error in a change of 0.63 eV, where 0.5 was allowed and predicting no change gives 1.03", "least_change_taken_as_resolved": "0.65 eV"}}, "failed": {"barrier for electrons": "an error in a change of 1.63 eV, against a bar of 0.50 and 1.60 for predicting no change"}}, "known_limit": "Against 12 measured cases on GaN and SiC, ten of this method's conduction edges were within about 0.8 eV, as often high as low. MgO's was about 3 eV too low, and that of an oxide of Al and Ti 1.5 eV too high. So a change in the barrier for electrons between insulators was no better than predicting none.", "caveats": ["By our own rule, a cell is partly crystallised if its cations' strongest Bragg peak is over half a perfect crystal's. Glassy ones have 0.15 to 0.4 of it, and some lie between.", "The hybrid's gaps of these glasses can miss those of real films by about 2 eV either way. Silica's is 9.9 eV against a measured 8.9 (Afanas'ev and Stesmans, 2000), and MgO's barriers on GaN are 2.3 eV for holes and 0.1 for electrons, against a measured 1.2 and 2.8 (Supardan and colleagues, 2019)."], "quench_ps": 14.1, "partly_crystallised": false, "density_g_cm3": 2.84, "optical_permittivity_zz": 2.962, "gap_ev": {"r2scan": 3.705, "hse06": 4.663, "dielectric_dependent_pbe0": 6.163, "dielectric_dependent_pbe0_with_vibrations": 5.642}, "cations": {"Ca": {"anions_around": 5.425, "median_bond_angstrom": 2.354}, "Si": {"anions_around": 4.0, "median_bond_angstrom": 1.637}}, "largest_force_left_ev_angstrom": 0.026, "structure_from_learned_potential": {"lattice_angstrom": [[11.937, 0.0, 0.0], [0.0, 11.937, 0.0], [0.0, 0.0, 11.937]], "sites_fractional": [["O", 0.712, 0.8406, 0.5555], ["Ca", 0.3352, 0.6158, 0.4242], ["O", 0.2671, 0.2579, 0.3856], ["O", 0.9566, 0.7248, 0.5756], ["Ca", 0.214, 0.596, 0.7062], ["O", 0.8882, 0.5243, 0.2897], ["Ca", 0.232, 0.4702, 0.1274], ["O", 0.4015, 0.5378, 0.7763], ["O", 0.9866, 0.0349, 0.7572], ["Ca", 0.619, 0.6666, 0.553], ["O", 0.0859, 0.5002, 0.0032], ["Ca", 0.0758, 0.6864, 0.9487], ["O", 0.6904, 0.3361, 0.9116], ["Ca", 0.6234, 0.5291, 0.8023], ["O", 0.5811, 0.5989, 0.969], ["O", 0.0807, 0.0665, 0.1131], ["O", 0.2549, 0.7037, 0.5672], ["Ca", 0.0099, 0.1031, 0.9375], ["Ca", 0.9799, 0.2817, 0.3489], ["O", 0.7769, 0.5637, 0.5251], ["Si", 0.4339, 0.4547, 0.6705], ["Ca", 0.7435, 0.3745, 0.3272], ["Ca", 0.4334, 0.2923, 0.4864], ["Si", 0.7388, 0.9836, 0.9415], ["Ca", 0.552, 0.1595, 0.2748], ["O", 0.1178, 0.1678, 0.6405], ["O", 0.1552, 0.9518, 0.6206], ["O", 0.8591, 0.2846, 0.1926], ["Ca", 0.5518, 0.6881, 0.2395], ["Ca", 0.8701, 0.6179, 0.7035], ["O", 0.8696, 0.3217, 0.4904], ["O", 0.6955, 0.09, 0.1943], ["Ca", 0.8339, 0.753, 0.4413], ["O", 0.3771, 0.8274, 0.0611], ["O", 0.435, 0.217, 0.9191], ["Ca", 0.6008, 0.8742, 0.7273], ["O", 0.6022, 0.301, 0.4177], ["Ca", 0.8898, 0.8711, 0.704], ["O", 0.0159, 0.8814, 0.3837], ["Ca", 0.7218, 0.903, 0.2069], ["O", 0.4547, 0.3278, 0.7188], ["Ca", 0.5878, 0.1873, 0.7964], ["Ca", 0.4153, 0.8854, 0.3602], ["O", 0.9115, 0.2793, 0.8812], ["O", 0.5515, 0.2891, 0.1063], ["Si", 0.7968, 0.3296, 0.8248], ["O", 0.4337, 0.8672, 0.8301], ["Ca", 0.2615, 0.897, 0.9285], ["Ca", 0.1666, 0.3555, 0.6122], ["O", 0.3357, 0.451, 0.5758], ["O", 0.2833, 0.4717, 0.3129], ["O", 0.5738, 0.0609, 0.6479], ["O", 0.3681, 0.1332, 0.5856], ["Ca", 0.4229, 0.6938, 0.9151], ["Si", 0.1125, 0.0463, 0.7088], ["O", 0.2621, 0.0064, 0.3166], ["O", 0.2225, 0.7365, 0.8333], ["O", 0.5466, 0.8751, 0.2289], ["O", 0.4139, 0.1182, 0.1253], ["O", 0.8303, 0.9785, 0.3417], ["O", 0.4982, 0.6924, 0.4099], ["O", 0.8191, 0.5723, 0.0841], ["Si", 0.2903, 0.7433, 0.127], ["Ca", 0.3114, 0.8425, 0.6858], ["Si", 0.4361, 0.2338, 0.056], ["O", 0.1943, 0.0469, 0.82], ["Ca", 0.1316, 0.9134, 0.2291], ["Ca", 0.9141, 0.1813, 0.6286], ["Ca", 0.2089, 0.0879, 0.4706], ["O", 0.6976, 0.8772, 0.0188], ["O", 0.8109, 0.4557, 0.7772], ["O", 0.1058, 0.4007, 0.4378], ["Si", 0.4696, 0.0434, 0.5604], ["O", 0.1259, 0.3384, 0.2314], ["O", 0.3226, 0.6212, 0.0738], ["Ca", 0.0436, 0.4138, 0.8434], ["Ca", 0.7208, 0.2034, 0.0549], ["Ca", 0.3532, 0.396, 0.897], ["Ca", 0.5132, 0.957, 0.0608], ["O", 0.0164, 0.1015, 0.3714], ["O", 0.9232, 0.7271, 0.8488], ["O", 0.7566, 0.2509, 0.7186], ["Si", 0.2008, 0.3713, 0.3443], ["O", 0.6346, 0.073, 0.9404], ["O", 0.4273, 0.9152, 0.5626], ["O", 0.7584, 0.9393, 0.8159], ["O", 0.6703, 0.5248, 0.2358], ["O", 0.8444, 0.0479, 0.0034], ["Ca", 0.6423, 0.4592, 0.0618], ["Ca", 0.1083, 0.7991, 0.5201], ["Ca", 0.8967, 0.0955, 0.1906], ["Ca", 0.2318, 0.1578, 0.1959], ["O", 0.5533, 0.4945, 0.6209], ["O", 0.1665, 0.7905, 0.084], ["O", 0.8991, 0.0126, 0.542], ["O", 0.6792, 0.6927, 0.7533], ["O", 0.2956, 0.7492, 0.2629], ["O", 0.7672, 0.7196, 0.2562], ["Ca", 0.9543, 0.5072, 0.496], ["Ca", 0.7096, 0.3864, 0.573], ["O", 0.0512, 0.4923, 0.6715], ["O", 0.33, 0.3193, 0.0757], ["Ca", 0.7024, 0.0097, 0.4926], ["Ca", 0.9568, 0.4354, 0.1238], ["Ca", 0.314, 0.1859, 0.7654], ["Ca", 0.7551, 0.7137, 0.9369], ["Si", 0.9442, 0.9934, 0.4146], ["Si", 0.791, 0.5916, 0.2178], ["O", 0.5173, 0.0637, 0.4334], ["O", 0.2127, 0.3426, 0.7983]]}, "structure_after_r2scan": {"lattice_angstrom": [[12.131, 0.422, -0.281], [0.422, 11.552, 0.046], [-0.281, 0.046, 11.885]], "sites_fractional": [["O", 0.7072, 0.8657, 0.5627], ["Ca", 0.3419, 0.6093, 0.4242], ["O", 0.2614, 0.2587, 0.4248], ["O", 0.9446, 0.735, 0.5713], ["Ca", 0.2216, 0.5846, 0.6982], ["O", 0.9047, 0.5215, 0.2904], ["Ca", 0.2141, 0.4683, 0.139], ["O", 0.4115, 0.5282, 0.7809], ["O", 0.9833, 0.0434, 0.7472], ["Ca", 0.6041, 0.6915, 0.5584], ["O", 0.0874, 0.4922, 0.9875], ["Ca", 0.0804, 0.6852, 0.9322], ["O", 0.699, 0.3305, 0.9174], ["Ca", 0.6201, 0.5321, 0.8049], ["O", 0.5807, 0.6019, 0.9747], ["O", 0.086, 0.0572, 0.1037], ["O", 0.2624, 0.7065, 0.5664], ["Ca", 0.9948, 0.0921, 0.9334], ["Ca", 0.9672, 0.3241, 0.3257], ["O", 0.7675, 0.5857, 0.5328], ["Si", 0.4391, 0.4512, 0.6669], ["Ca", 0.7178, 0.3011, 0.3136], ["Ca", 0.442, 0.2605, 0.5013], ["Si", 0.736, 0.9825, 0.9435], ["Ca", 0.5302, 0.0977, 0.26], ["O", 0.1063, 0.1778, 0.636], ["O", 0.1641, 0.9533, 0.6438], ["O", 0.8521, 0.2866, 0.1677], ["Ca", 0.5652, 0.6919, 0.232], ["Ca", 0.8673, 0.6233, 0.7031], ["O", 0.8572, 0.3347, 0.4713], ["O", 0.7095, 0.1054, 0.2424], ["Ca", 0.8111, 0.7647, 0.4451], ["O", 0.3795, 0.8087, 0.0685], ["O", 0.445, 0.2516, 0.9174], ["Ca", 0.6035, 0.8832, 0.7383], ["O", 0.6162, 0.2596, 0.4527], ["Ca", 0.8763, 0.8882, 0.6933], ["O", 0.0782, 0.9285, 0.4167], ["Ca", 0.7372, 0.9055, 0.1994], ["O", 0.4702, 0.3135, 0.692], ["Ca", 0.6024, 0.1985, 0.7951], ["Ca", 0.4168, 0.8772, 0.3546], ["O", 0.9219, 0.2841, 0.9016], ["O", 0.5449, 0.2815, 0.1232], ["Si", 0.8063, 0.34, 0.8385], ["O", 0.4286, 0.8828, 0.8513], ["Ca", 0.251, 0.9033, 0.9345], ["Ca", 0.1751, 0.3525, 0.5972], ["O", 0.3352, 0.4584, 0.5754], ["O", 0.2803, 0.4632, 0.3188], ["O", 0.5657, 0.0688, 0.6525], ["O", 0.352, 0.0987, 0.6016], ["Ca", 0.4203, 0.6909, 0.9143], ["Si", 0.1102, 0.0593, 0.7152], ["O", 0.2713, 0.0105, 0.3039], ["O", 0.2304, 0.7329, 0.8284], ["O", 0.5548, 0.9006, 0.2252], ["O", 0.4135, 0.1067, 0.096], ["O", 0.8913, 0.9347, 0.3072], ["O", 0.4982, 0.6965, 0.3956], ["O", 0.807, 0.5623, 0.0882], ["Si", 0.2885, 0.7275, 0.1199], ["Ca", 0.3203, 0.8408, 0.6904], ["Si", 0.4354, 0.2379, 0.0534], ["O", 0.1815, 0.0726, 0.8354], ["Ca", 0.1421, 0.9019, 0.2341], ["Ca", 0.9144, 0.1956, 0.5986], ["Ca", 0.1993, 0.0777, 0.4664], ["O", 0.7012, 0.8663, 0.0089], ["O", 0.8186, 0.4782, 0.822], ["O", 0.0992, 0.4181, 0.4313], ["Si", 0.4648, 0.0225, 0.5727], ["O", 0.1352, 0.3225, 0.2371], ["O", 0.3158, 0.6007, 0.0612], ["Ca", 0.0548, 0.3986, 0.8268], ["Ca", 0.7112, 0.195, 0.0696], ["Ca", 0.3305, 0.4288, 0.9191], ["Ca", 0.5068, 0.9379, 0.0289], ["O", 0.991, 0.1298, 0.3661], ["O", 0.9199, 0.739, 0.8445], ["O", 0.774, 0.2785, 0.7186], ["Si", 0.1988, 0.3672, 0.3541], ["O", 0.6259, 0.0729, 0.9514], ["O", 0.4596, 0.8835, 0.5854], ["O", 0.7566, 0.9669, 0.8128], ["O", 0.6812, 0.5032, 0.2473], ["O", 0.836, 0.0387, 0.0183], ["Ca", 0.6405, 0.4524, 0.0689], ["Ca", 0.102, 0.8001, 0.549], ["Ca", 0.9195, 0.0971, 0.1873], ["Ca", 0.2316, 0.1527, 0.174], ["O", 0.5482, 0.5065, 0.6202], ["O", 0.1678, 0.7878, 0.071], ["O", 0.8854, 0.0184, 0.5185], ["O", 0.6717, 0.6987, 0.7581], ["O", 0.2875, 0.7352, 0.2561], ["O", 0.7561, 0.7105, 0.2572], ["Ca", 0.944, 0.5196, 0.4907], ["Ca", 0.7034, 0.4025, 0.5549], ["O", 0.0463, 0.4974, 0.6662], ["O", 0.3224, 0.3173, 0.0801], ["Ca", 0.686, 0.0523, 0.4977], ["Ca", 0.9372, 0.419, 0.0673], ["Ca", 0.327, 0.1875, 0.7774], ["Ca", 0.7645, 0.6944, 0.9375], ["Si", 0.9579, 0.0015, 0.4068], ["Si", 0.7924, 0.5751, 0.2257], ["O", 0.4929, 0.0514, 0.4419], ["O", 0.2298, 0.3594, 0.7846]]}, "run_times": ["r²SCAN and HSE06 on the channel's crystal in our DFT code (4 atoms): 11 s on 16 vCPUs (Intel Xeon).", "melt and quench of the insulator on the channel with PET-MAD, 10 runs (298 atoms): 1,369 to 2,965 s each on 16 vCPUs (AMD EPYC).", "r²SCAN relaxation of the stack in our DFT code, 10 runs (388 atoms): 345 to 1,219 s each on 16 vCPUs (Intel Xeon).", "melt, quench and vibrations of the glass with PET-MAD, on its energy's gradient, 6 runs (110 atoms): 2,086 to 2,393 s each on 4 vCPUs (Intel Xeon).", "r²SCAN relaxation of the glass in our DFT code, 6 runs (110 atoms): 94 to 356 s each on 16 vCPUs (AMD EPYC, Intel Xeon).", "levels of the glass in our DFT code, once with HSE06 and twice with dielectric-dependent PBE0, 6 runs (110 atoms): 266 to 454 s each on 16 vCPUs (AMD EPYC, Intel Xeon)."]}